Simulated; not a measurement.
{"formula": "BaMgNiF6", "space_group": "P-31c", "property": "dielectric response", "method": {"name": "r²SCAN+U (U = 2.4 eV on Ni) finite displacements for the vibrations and the Born charges, by forces and Berry phases, and HSE06 perturbation theory for the electronic permittivity, at 0 K, in its magnetic order", "program": "dft", "known_error": "In our tests of this method on magnetic insulators in which HSE06 gave a value, most of them with a U, the electronic permittivity was typically 5% from the measured one (12 crystals, whose mean errors reached 10%), and the static one typically 7% (15, many measured at room temperature, whose mean errors reached 21%)."}, "notes": ["Perturbation theory here doesn't take r²SCAN with spin, so the electronic permittivity is HSE06's, on the same structure.", "The indices and the reflectance, at normal incidence, hold well below the gap and above the vibrations, and the polarisability is by Clausius and Mossotti's relation. A single permittivity is a mean over directions, and the single index and the reflectance follow from the mean electronic permittivity. The principal indices are listed lowest first, and the birefringence is their spread.", "Tensors have x along a and y in the plane of a and b, and a Born tensor is that of the atom at its site's listed position, with a row for each direction of the field.", "The listed frequencies are harmonic, at Γ and transverse, with each degenerate set given once. Stability away from Γ wasn't calculated.", "The remaining notes are on the crystal's structure and ground state.", "In our tests on five chlorides and bromides, the gap in r²SCAN with a U was up to 1.5 eV too narrow. We have tested no fluoride, whose gap may be several eV too narrow.", "r²SCAN+U can choose the wrong magnetic order, or give one to a crystal that really has none."], "caution": "The crystal's structure or ground state is in some doubt; see the notes after the results.", "structure": {"cell": {"a": 5.296, "c": 11.162}, "sites": [["Ba", "2b", 0, 0, 0], ["Mg", "2c", "1/3", "2/3", 0.25], ["Ni", "2d", "2/3", "1/3", 0.25], ["F", "12i", 0.0032, 0.3791, 0.1502]], "relaxed_in": "r²SCAN+U (U = 2.4 eV on Ni)", "starting_structure": "a calculated one from the Alexandria database"}, "values": {"static_permittivity": 6.84, "electronic_permittivity": 2.08, "ionic_permittivity": 4.77, "refractive_index": 1.44, "principal_refractive_indices": [1.44, 1.44, 1.443], "birefringence": 0.003, "reflectance_below_the_gap": 0.033, "electronic_polarisability_Å3_per_formula_unit": 8.54, "static_permittivity_tensor": [[6.54, 0, 0], [0, 6.54, 0], [0, 0, 7.46]], "electronic_permittivity_tensor": [[2.07, 0, 0], [0, 2.07, 0], [0, 0, 2.08]], "born_charges_e": [{"site": "Ba", "mean": 2.61, "tensor": [[2.46, -0.05, 0], [0.05, 2.46, 0], [0, 0, 2.91]]}, {"site": "Mg", "mean": 1.99, "tensor": [[2.1, 0, 0], [0, 2.1, 0], [0, 0, 1.78]]}, {"site": "Ni", "mean": 2.01, "tensor": [[2.07, 0, 0], [0, 2.07, 0], [0, 0, 1.88]]}, {"site": "F", "mean": -1.1, "tensor": [[-1.19, 0.01, 0.29], [0.01, -1.02, -0.25], [0.28, -0.25, -1.09]]}], "infrared_active_frequencies_cm-1": [78, 80, 100, 118, 190, 200, 234, 287, 309, 323, 382, 385, 431, 441], "permittivity_that_each_adds": [0.0, 1.27, 1.79, 0.02, 0.01, 0.11, 0.15, 0.03, 0.07, 0.11, 0.72, 0.08, 0.29, 0.13], "other_optical_frequencies_cm-1": [73, 94, 130, 133, 180, 186, 195, 207, 231, 291, 310, 331, 385, 391, 407, 409, 447, 457, 461, 528], "highest_polar_longitudinal_frequency_cm-1": 533}, "ground_state": {"method": "r²SCAN+U", "program": "dft", "energy_above_hull_meV_per_atom": 28, "magnetic_order": "ferromagnetic", "kind_of_order_is_decided_in_this_method": false}, "notes_on_the_results": {"notes": ["Of the 4.77 that the ions add to the mean permittivity, 1.79 comes from the vibration at 100 cm⁻¹ (kinetic energy 54% Ba, 33% F and 10% Ni), 1.27 from that at 80 cm⁻¹ (62% F and 35% Ba) and 0.72 from that at 382 cm⁻¹ (66% F, 20% Mg and 14% Ni). The polar vibrations' mean frequency, weighted by what each adds and taken over inverse squares, is 110 cm⁻¹.", "The lowest optical vibration's kinetic energy is 60% F, 29% Ni and 11% Mg, and the highest one's 49% F, 38% Mg and 13% Ni.", "The structure's symmetry forbids piezoelectricity.", "For comparison, the crystal was relaxed again and calculated wholly in PBEsol, with a U of 6.2 eV on Ni. Its volume there is 0.6% smaller. Its gap on the k-mesh is then 5.51 eV. That gives a mean electronic permittivity of 2.24 and a static one of 7.14, with the lowest vibration at 74 cm⁻¹. That relaxation, and any run in PBEsol with phonons or Berry phases, count in this record's times, but not in its values.", "The remaining notes are on the crystal's structure and ground state.", "The magnetic order is undecided, since the lowest states are too close to rank with confidence."]}, "run_times": {"this_property": ["r²SCAN+U finite-difference Γ-point phonons with their ground state (18 atoms, 48 k-points, spin-polarised): 1.7 min on 16 vCPUs (AMD EPYC).", "r²SCAN+U single point with Berry-phase polarisation (18 atoms, 50 k-points, spin-polarised): 17 s on 4 vCPUs (AMD EPYC).", "r²SCAN+U single point with Berry-phase polarisation, 9 runs (18 atoms, 50 k-points, spin-polarised): 15 to 19 s each on 16 vCPUs (AMD EPYC), summing to 2.6 min.", "HSE06 single point (18 atoms, 12 k-points, spin-polarised): 24 s on 16 vCPUs (AMD EPYC).", "HSE06 DFPT permittivity and Born charges with their ground state (18 atoms, 12 k-points, further k-points of its own for the field's response, spin-polarised): 3.3 min on 16 vCPUs (AMD EPYC).", "PBEsol+U single point, 2 runs (18 atoms, spin-polarised): 8 s (48 k-points) and 26 s (196 k-points) on 4 vCPUs (AMD EPYC).", "PBEsol+U relaxation (18 atoms, 48 k-points, spin-polarised, 5 steps): 9 s on 16 vCPUs (AMD EPYC).", "PBEsol+U single point with band energies, 2 runs (18 atoms, 196 k-points, spin-polarised): 13 s (bands at 37 k-points) and 15 s (bands at 34 k-points) on 16 vCPUs (AMD EPYC).", "PBEsol+U DFPT Γ-point phonons, permittivity and Born charges with their ground state (18 atoms, 48 k-points, further k-points of its own for the field's response, spin-polarised): 52 s on 16 vCPUs (AMD EPYC).", "Together these used 2.6 vCPU-hours."]}}